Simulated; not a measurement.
{"formula": "CeIn2", "space_group": "Imma", "property": "electric field gradients and quadrupole couplings", "method": {"name": "r²SCAN", "program": "dft", "known_error": "In our tests on 74 crystals, none a known magnet or with a U, 83 quadrupole couplings lay typically 10% from the measured ones, but small ones can be far off, and in four salts with nearly degenerate d orbitals Fe's Mössbauer splittings were mostly 1.6 to 3 times too large."}, "notes": ["The gradients are for atoms at rest. Vzz is the tensor's principal value of largest size. A coupling is the size of eQVzz/h, for the isotope's tabulated quadrupole moment Q (Stone, IAEA, INDC(NDS)-0833, 2021).", "Spin–orbit coupling is left out, which can move the gradients at and beside Ce and In. In our tests it moved some heavy elements' by next to nothing, and Bi's in Bi₂Se₃ by over half.", "The gradients are those of the magnetic state, whose order, uneven filling of the orbitals or slight distortion can give a site a gradient or an asymmetry that the structure's symmetry forbids. Where it makes a site's atoms differ, the largest is given. An NQR line leaves out the hyperfine field of that order, which would split it.", "The remaining notes are on the crystal's structure and ground state.", "r²SCAN leaves the 4f electron of trivalent Ce at the Fermi level, which can make an insulator a metal. A partly filled 4f shell has several states in r²SCAN, and a calculation can end in one that is up to 0.1 eV per atom above the lowest.", "r²SCAN can give a metal moments that are too large, or that the real one lacks, and can choose the wrong order."], "caution": "Some of these results are doubtful; see the notes after them.", "values": {"sites": {"Ce": {"Vzz_1e21_V_per_m2": null}, "In": {"Vzz_1e21_V_per_m2": 7.55, "asymmetry": 0.27, "Vzz_axis": "at 62° to its shortest bond (to In)", "isotope": "115In", "quadrupole_coupling_size_MHz": 141, "highest_NQR_line_MHz": 23.4}}}, "structure": {"cell": {"a": 4.76, "b": 7.655, "c": 9.144}, "sites": [["Ce", "4e", 0, 0.25, 0.0596], ["In", "8h", 0, 0.0514, 0.6591]], "relaxed_in": "r²SCAN", "starting_structure": "a calculated one from the Open Quantum Materials Database"}, "ground_state": {"method": "r²SCAN", "program": "dft", "energy_above_hull_meV_per_atom": 0, "magnetic_order": "ferromagnetic", "kind_of_order_is_decided_in_this_method": false}, "notes_on_the_results": {"notes": ["In 10²¹ V/m², Vzz comes out as −1.32 (asymmetry 0.84) at Ce. That isn't given as a value, since the f shell may be partly filled, and this calculation can't be relied on for which of its orbitals are filled.", "By Löwdin's projections, In's p orbital along the axis of Vzz holds 0.67 electrons, and the two across it 0.76 each on average. These counts move charge from anions to cations, so they compare only between sites with like neighbours, and to about 0.03 electron. In our tests an imbalance of under 0.2 electron followed the gradient poorly.", "Where the asymmetry is near 1, Vzz's sign and axis say little.", "The remaining notes are on the crystal's structure and ground state.", "Learned potentials relaxed some other structures of this formula and put them higher, and DFT didn't calculate them, so one may still be lower.", "The magnetic order is undecided, since the lowest states are too close to rank with confidence."]}, "run_times": {"this_property": ["r²SCAN single point with electric field gradients, 2 runs (6 atoms, spin-polarised): 90 s (1,215 k-points) and 2.1 min (2,400 k-points) on 16 vCPUs (AMD EPYC).", "r²SCAN single point (6 atoms, 768 k-points, spin-polarised): 57 s on 16 vCPUs (AMD EPYC).", "Together these used 74 vCPU-minutes."]}}